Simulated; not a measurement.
{"material": "amorphous Ta₀.₆Si₀.₄O₂.₃ on GaN", "family": "amorphous insulators on GaN and silicon carbide", "design": {"channel": "GaN", "host": "Ta", "guest": "Si", "share": 0.4, "nitrogen": 0}, "what": "one cell of amorphous Ta₀.₆Si₀.₄O₂.₃", "formula": "Ta18O69Si12", "method": "Quenched from the melt with the learned potential PET-MAD, which also gave the vibrations, and relaxed with its cell in r²SCAN (our DFT code). The gap with vibrations is from one snapshot, so its difference from the gap at rest is noisy. A gap is at Γ. It passes over one filled level for every 20 anions, and up to as many empty ones that are spread over fewer than ten atoms. The optical permittivity is from r²SCAN in VASP.", "check_against_measurements": {"summary": "Barriers for holes were compared with 18 photoemission values from three groups, mostly of simple oxides on GaN. A change of insulator within one group's values was 0.63 eV off, against 1.03 eV for predicting no change, but among the metal oxides alone it was hardly better than predicting no change. Barriers for electrons failed the same check (1.6 eV off, no better than no change), and oxynitrides, the interface's own dipole and the other properties are unchecked.", "properties": {"barrier for holes": {"bar": "missed, with an error in a change of 0.63 eV, where 0.5 was allowed and predicting no change gives 1.03", "least_change_taken_as_resolved": "0.65 eV"}}, "failed": {"barrier for electrons": "an error in a change of 1.63 eV, against a bar of 0.50 and 1.60 for predicting no change"}}, "known_limit": "Against 12 measured cases on GaN and SiC, ten of this method's conduction edges were within about 0.8 eV, as often high as low. MgO's was about 3 eV too low, and that of an oxide of Al and Ti 1.5 eV too high. So a change in the barrier for electrons between insulators was no better than predicting none.", "caveats": ["By our own rule, a cell is partly crystallised if its cations' strongest Bragg peak is over half a perfect crystal's. Glassy ones have 0.15 to 0.4 of it, and some lie between.", "The hybrid's gaps of these glasses can miss those of real films by about 2 eV either way. Silica's is 9.9 eV against a measured 8.9 (Afanas'ev and Stesmans, 2000), and MgO's barriers on GaN are 2.3 eV for holes and 0.1 for electrons, against a measured 1.2 and 2.8 (Supardan and colleagues, 2019)."], "quench_ps": 13.8, "partly_crystallised": false, "density_g_cm3": 4.966, "optical_permittivity_zz": 3.155, "gap_ev": {"r2scan": 4.362, "hse06": 5.41, "dielectric_dependent_pbe0": 6.826, "dielectric_dependent_pbe0_with_vibrations": 6.412}, "cations": {"Si": {"anions_around": 4.0, "median_bond_angstrom": 1.621}, "Ta": {"anions_around": 5.222, "median_bond_angstrom": 1.917}}, "largest_force_left_ev_angstrom": 0.023, "structure_from_learned_potential": {"lattice_angstrom": [[11.56, 0.0, 0.0], [0.0, 11.56, 0.0], [0.0, 0.0, 11.56]], "sites_fractional": [["Si", 0.153, 0.0618, 0.6003], ["Si", 0.5407, 0.786, 0.181], ["Si", 0.7649, 0.3788, 0.918], ["Ta", 0.4533, 0.5701, 0.7013], ["Ta", 0.0542, 0.6436, 0.2449], ["O", 0.3871, 0.5194, 0.3373], ["O", 0.2999, 0.9146, 0.1013], ["Ta", 0.7936, 0.1137, 0.2323], ["O", 0.8316, 0.5631, 0.6139], ["O", 0.2751, 0.996, 0.5928], ["O", 0.0412, 0.0572, 0.0684], ["O", 0.7253, 0.7725, 0.5926], ["O", 0.6099, 0.5334, 0.0748], ["Si", 0.4199, 0.9772, 0.0657], ["O", 0.3975, 0.1609, 0.753], ["O", 0.0387, 0.7487, 0.7032], ["O", 0.8172, 0.2309, 0.6758], ["O", 0.9787, 0.3831, 0.5427], ["O", 0.8259, 0.4226, 0.7963], ["O", 0.6157, 0.1051, 0.8143], ["O", 0.4543, 0.1023, 0.4008], ["O", 0.0743, 0.775, 0.1229], ["Si", 0.7406, 0.6556, 0.6707], ["O", 0.8851, 0.0006, 0.3045], ["Ta", 0.0793, 0.8803, 0.7992], ["O", 0.7854, 0.9799, 0.6883], ["Ta", 0.9285, 0.1589, 0.0156], ["Ta", 0.8435, 0.3993, 0.6339], ["O", 0.4317, 0.0407, 0.9433], ["O", 0.2216, 0.626, 0.231], ["O", 0.0103, 0.2977, 0.9693], ["O", 0.2878, 0.355, 0.7474], ["O", 0.4644, 0.9485, 0.7433], ["O", 0.9514, 0.8254, 0.891], ["O", 0.0423, 0.7701, 0.3573], ["Ta", 0.4697, 0.1975, 0.2622], ["Ta", 0.1769, 0.6825, 0.6421], ["O", 0.0909, 0.5718, 0.562], ["O", 0.9816, 0.5943, 0.889], ["O", 0.5447, 0.869, 0.294], ["Ta", 0.3628, 0.3904, 0.4379], ["O", 0.6257, 0.3811, 0.917], ["O", 0.6312, 0.0968, 0.2757], ["O", 0.1873, 0.4588, 0.9198], ["Ta", 0.778, 0.1152, 0.7817], ["Ta", 0.6908, 0.3745, 0.3756], ["Ta", 0.5055, 0.4113, 0.0337], ["O", 0.7941, 0.6967, 0.7905], ["Ta", 0.5585, 0.979, 0.406], ["O", 0.8326, 0.4536, 0.0183], ["O", 0.6658, 0.726, 0.1819], ["Si", 0.0768, 0.4647, 0.4762], ["O", 0.8931, 0.6349, 0.2143], ["O", 0.9071, 0.8902, 0.5114], ["O", 0.7012, 0.9758, 0.4837], ["O", 0.4327, 0.4918, 0.562], ["O", 0.778, 0.2486, 0.3467], ["Ta", 0.3693, 0.8678, 0.6361], ["Ta", 0.1364, 0.9196, 0.101], ["O", 0.1865, 0.1908, 0.6405], ["O", 0.7144, 0.3922, 0.5353], ["O", 0.4241, 0.5037, 0.8564], ["O", 0.8096, 0.6869, 0.0065], ["O", 0.6204, 0.5839, 0.6935], ["O", 0.2666, 0.762, 0.5362], ["Si", 0.7828, 0.8997, 0.572], ["O", 0.1166, 0.9656, 0.2604], ["Ta", 0.0319, 0.4632, 0.9756], ["O", 0.5435, 0.2997, 0.1459], ["O", 0.7253, 0.4901, 0.2735], ["O", 0.8942, 0.2272, 0.1656], ["O", 0.2336, 0.8243, 0.7473], ["O", 0.9052, 0.0675, 0.87], ["O", 0.435, 0.6992, 0.1969], ["O", 0.4243, 0.084, 0.1582], ["O", 0.0378, 0.5164, 0.3544], ["O", 0.0862, 0.0423, 0.4791], ["O", 0.3397, 0.2825, 0.3048], ["Ta", 0.7538, 0.5972, 0.1303], ["Si", 0.3113, 0.4117, 0.8725], ["Si", 0.3151, 0.2402, 0.6732], ["O", 0.2027, 0.4027, 0.465], ["O", 0.5195, 0.8785, 0.0768], ["O", 0.7924, 0.2392, 0.9192], ["O", 0.5367, 0.3285, 0.3773], ["O", 0.0682, 0.0078, 0.6996], ["O", 0.4755, 0.893, 0.5123], ["O", 0.4488, 0.728, 0.6872], ["Si", 0.8876, 0.7012, 0.8924], ["Si", 0.3546, 0.5861, 0.2173], ["O", 0.7903, 0.0628, 0.0811], ["Si", 0.4792, 0.0666, 0.8148], ["O", 0.3768, 0.3257, 0.9614], ["Ta", 0.0117, 0.9299, 0.3835], ["O", 0.2783, 0.5864, 0.7181], ["O", 0.0568, 0.5154, 0.1179], ["O", 0.3841, 0.4979, 0.1124], ["O", 0.3796, 0.2717, 0.5543], ["O", 0.1541, 0.9266, 0.9329]]}, "structure_after_r2scan": {"lattice_angstrom": [[11.336, -0.117, 0.254], [-0.117, 11.646, 0.256], [0.254, 0.256, 11.914]], "sites_fractional": [["Si", 0.1591, 0.053, 0.5968], ["Si", 0.5293, 0.8021, 0.1947], ["Si", 0.7646, 0.3695, 0.9122], ["Ta", 0.4485, 0.5672, 0.6859], ["Ta", 0.0495, 0.645, 0.239], ["O", 0.3975, 0.5167, 0.3252], ["O", 0.3008, 0.9297, 0.0814], ["Ta", 0.8011, 0.115, 0.2345], ["O", 0.8363, 0.5671, 0.6108], ["O", 0.2865, 0.9974, 0.6093], ["O", 0.0359, 0.0524, 0.0577], ["O", 0.7349, 0.7766, 0.6034], ["O", 0.6113, 0.5296, 0.0892], ["Si", 0.4247, 0.9993, 0.0727], ["O", 0.3973, 0.1565, 0.7515], ["O", 0.0323, 0.7432, 0.7001], ["O", 0.832, 0.2332, 0.6741], ["O", 0.9894, 0.3965, 0.5497], ["O", 0.8115, 0.4203, 0.7875], ["O", 0.6197, 0.1035, 0.7978], ["O", 0.449, 0.092, 0.4119], ["O", 0.0766, 0.7751, 0.1194], ["Si", 0.7436, 0.6532, 0.6713], ["O", 0.8999, 0.0106, 0.3074], ["Ta", 0.0725, 0.8694, 0.7956], ["O", 0.7955, 0.9852, 0.6752], ["Ta", 0.9242, 0.1562, 0.0073], ["Ta", 0.8447, 0.4036, 0.6319], ["O", 0.4515, 0.0673, 0.9542], ["O", 0.2183, 0.6189, 0.2317], ["O", 0.0178, 0.2893, 0.964], ["O", 0.272, 0.3337, 0.7655], ["O", 0.4525, 0.9434, 0.7751], ["O", 0.9367, 0.8134, 0.8842], ["O", 0.0426, 0.7709, 0.3444], ["Ta", 0.4627, 0.1935, 0.2792], ["Ta", 0.1747, 0.687, 0.6315], ["O", 0.0939, 0.5989, 0.5311], ["O", 0.9815, 0.5883, 0.8879], ["O", 0.5215, 0.8618, 0.3155], ["Ta", 0.3679, 0.3963, 0.4399], ["O", 0.624, 0.3819, 0.9317], ["O", 0.6316, 0.0942, 0.2857], ["O", 0.1867, 0.459, 0.9223], ["Ta", 0.7871, 0.111, 0.7728], ["Ta", 0.6942, 0.3732, 0.3783], ["Ta", 0.5041, 0.4069, 0.0486], ["O", 0.7841, 0.6743, 0.7958], ["Ta", 0.5615, 0.9751, 0.4124], ["O", 0.8449, 0.4305, 0.0026], ["O", 0.6582, 0.7446, 0.1902], ["Si", 0.0782, 0.4812, 0.4685], ["O", 0.8849, 0.6437, 0.2147], ["O", 0.9192, 0.8898, 0.505], ["O", 0.7122, 0.9703, 0.4751], ["O", 0.4406, 0.5005, 0.544], ["O", 0.781, 0.2533, 0.3363], ["Ta", 0.3754, 0.8695, 0.6579], ["Ta", 0.135, 0.9221, 0.0875], ["O", 0.1826, 0.1815, 0.6393], ["O", 0.7226, 0.389, 0.5309], ["O", 0.417, 0.4946, 0.8308], ["O", 0.8017, 0.67, 0.0081], ["O", 0.6185, 0.5812, 0.6802], ["O", 0.2759, 0.7809, 0.5427], ["Si", 0.7926, 0.9026, 0.5675], ["O", 0.125, 0.9654, 0.2444], ["Ta", 0.0245, 0.4592, 0.9815], ["O", 0.54, 0.2992, 0.1601], ["O", 0.7167, 0.4988, 0.2819], ["O", 0.8992, 0.2262, 0.1546], ["O", 0.2297, 0.8094, 0.7522], ["O", 0.9046, 0.0618, 0.8684], ["O", 0.4282, 0.7064, 0.189], ["O", 0.4148, 0.0928, 0.1706], ["O", 0.0253, 0.5157, 0.35], ["O", 0.1132, 0.029, 0.4722], ["O", 0.3354, 0.279, 0.3216], ["Ta", 0.7377, 0.6142, 0.1474], ["Si", 0.3074, 0.4038, 0.8738], ["Si", 0.3079, 0.2354, 0.6798], ["O", 0.2061, 0.4211, 0.4604], ["O", 0.5239, 0.9043, 0.0988], ["O", 0.789, 0.2307, 0.9105], ["O", 0.5376, 0.3212, 0.3847], ["O", 0.0637, 0.993, 0.6896], ["O", 0.4947, 0.9043, 0.5426], ["O", 0.4478, 0.7248, 0.6939], ["Si", 0.8787, 0.6853, 0.891], ["Si", 0.3545, 0.5857, 0.213], ["O", 0.7868, 0.0606, 0.0923], ["Si", 0.4799, 0.0697, 0.8198], ["O", 0.3778, 0.3327, 0.9696], ["Ta", 0.0273, 0.9301, 0.3758], ["O", 0.2699, 0.5753, 0.6906], ["O", 0.0459, 0.5202, 0.1152], ["O", 0.3813, 0.5033, 0.1091], ["O", 0.3743, 0.2842, 0.5647], ["O", 0.1443, 0.9184, 0.9235]]}, "run_times": ["r²SCAN and HSE06 on the channel's crystal in our DFT code (4 atoms): 11 s on 16 vCPUs (Intel Xeon).", "melt, quench and vibrations of the glass with PET-MAD, 6 runs (99 atoms): 1,942 to 2,043 s each on 4 vCPUs (AMD EPYC).", "r²SCAN relaxation of the glass in our DFT code, 6 runs (99 atoms): 217 to 488 s each on 16 vCPUs (AMD EPYC, Intel Xeon).", "levels of the glass in our DFT code, once with HSE06 and twice with dielectric-dependent PBE0, 6 runs (99 atoms): 219 to 528 s each on 16 vCPUs (AMD EPYC, Intel Xeon).", "melt and quench of the insulator on the channel with PET-MAD, 10 runs (286 atoms): 1,138 to 2,515 s each on 16 vCPUs (AMD EPYC).", "r²SCAN relaxation of the stack in our DFT code, 10 runs (376 atoms): 406 to 1,459 s each on 16 vCPUs (AMD EPYC, Intel Xeon)."]}